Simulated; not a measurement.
{"material": "amorphous SiO₂/largely crystalline HfO₂ with an oxide layer of 75% Al and 25% Ce", "family": "dipole layers between amorphous silica and largely crystalline hafnia", "design": {"dopant": "Al", "codopant": "Ce", "share": 25}, "added_cations_1e14_per_cm2": {"Al": 5.44, "Ce": 1.81}, "method": "Learned potentials made this structure. NEP89 quenched the two films, and PET-MAD relaxed them, and then, with every mass set to 25 u, melted the middle of the stack at 5000 K, held it at 3200 K for 4.5 ps, cooled it to 1400 K in 9 ps and then to 100 K, and relaxed it. r²SCAN at 500 eV (PAW, Γ point, dipole correction) then relaxed it for up to 12 steps, towards 0.12 eV/Å. Atoms tagged 0 stayed where the potentials put them, and those tagged 2 moved as one body. The undoped stacks' and crystalline oxides' values were calculated beforehand in the DFT code, with the same PAW files. A threshold shift is the vacuum step of a blank, which is the same stack with a layer of HfO₂, less this stack's.", "check_against_measurements": "This method missed its check: for six elements, differences between mean shifts were 0.32 V off, where 0.25 was allowed and predicting no change gives 0.44. That supports a large change's direction, and not its size. The other quantities are unchecked. Measured with Al alone, in other stacks: +40 mV for each 10¹⁴/cm² (Suarez-Segovia et al., IEEE Electron Device Letters), and +0.12 V for 0.56 nm of its oxide (Zheng et al., IEEE Transactions on Electron Devices, 2022). No measured shift was compared for Ce.", "limits": "There is no silicon channel, gate metal or fixed charge, and the layer was put at the interface by hand. The potentials have no explicit long-range electrostatics. PET-MAD's energies favour large dipoles more than r²SCAN's do, so it probably exaggerates differences between layers. The slab's free faces can set its gap. The melt's height is fixed by an assumed volume for each oxide, which the added thickness mostly repeats.", "note": "This is one small glass. Its step scatters from glass to glass by 0.6 to 1.2 V, depending on the layer, so only the mean of many is a prediction. A state's shares are as the DFT code divides it among the atoms, and another division would give other shares.", "zero_of_the_shifts": "The blank only adds HfO₂ to HfO₂, which should shift nothing, yet its vacuum step lies 0.26 ± 0.05 V from that of the stack with no layer, for an unknown cause. So the zero of these shifts is unsure by about that much, and those from the blank were mostly more negative than the measured ones. This layer's mean shift is negative from the blank and positive from the stack with no layer, so the calculation doesn't show which way it moves a threshold.", "threshold_shift_of_all_cells_V": {"mean": -0.021, "standard_error": 0.073, "cells": 122, "mean_from_the_stack_with_no_layer": 0.248}, "r2SCAN": {"vacuum_step_hafnia_less_silica_eV": -1.422, "slab_gap_eV": 1.581, "highest_filled_state_shares": {"O": 0.94, "Si": 0.01, "Hf": 0.03, "Al": 0.02, "Ce": 0.0}, "lowest_empty_state_shares": {"O": 0.03, "Si": 0.0, "Hf": 0.0, "Al": 0.0, "Ce": 0.96}, "threshold_shift_V": 0.132, "largest_force_left_eV_per_angstrom": 0.846, "dopants": {"Al": {"effective_coordination_number": 4.26, "oxygen_bond_angstrom": 1.803, "share_of_its_oxygens_on_Si": 0.18, "share_of_its_oxygens_on_Hf": 0.82}, "Ce": {"effective_coordination_number": 2.65, "oxygen_bond_angstrom": 2.072, "share_of_its_oxygens_on_Si": 0.0, "share_of_its_oxygens_on_Hf": 0.83}}, "Si_O_Si_bridges": 43, "oxygens_on_one_Si": 10, "O_O_bonds": 0}, "structure_from_the_learned_potentials": {"cell_angstrom": [10.5, 10.5, 29.0], "elements": "O Si O Si O O O Si Si Si Si O O O O O O O Si O O O O O O O O Si Si O O O Si Si Si Si O O O O O Si O Si Si O O Si O O O Si Si Si O O Si O O O O O O O O O O Si Si O O Si O O O Hf Hf O O O O Hf Hf O O Hf O O O Hf Hf O Hf O O O O O O Hf Hf Hf O Hf Hf O O O O O O O O O Hf Hf Hf O O O O Hf Hf O O O Hf O O Hf O Hf Hf O Hf O O O O Hf O O O O O O O Al O O O O Al O Al Al O O Ce O Al Al O O Ce", "tags": "000111001000100001110011001000101100001100001110000111111100111110111110122111221122221221111121112222111211111111122221222222111121212122122222111111111111111111111", "positions_angstrom": [[5.39, 8.342, 6.004], [2.246, 3.444, 6.088], [2.34, 6.485, 8.072], [2.637, 8.79, 11.583], [9.087, 5.266, 10.798], [6.272, 9.332, 12.847], [1.194, 2.421, 5.37], [0.856, 8.887, 6.586], [7.766, 4.586, 10.236], [4.861, 2.137, 6.702], [2.404, 6.354, 6.443], [0.125, 1.775, 7.695], [9.7, 9.333, 10.46], [1.341, 10.381, 6.149], [5.27, 7.155, 8.32], [6.27, 3.005, 6.714], [5.158, 4.375, 8.563], [3.152, 4.018, 10.164], [1.849, 1.142, 11.414], [5.745, 6.731, 12.99], [3.773, 2.955, 5.795], [7.704, 4.504, 8.598], [8.576, 0.189, 12.894], [2.951, 4.759, 13.021], [3.962, 6.274, 6.074], [1.108, 8.76, 8.184], [2.644, 7.959, 10.186], [6.443, 4.4, 7.567], [5.823, 9.786, 6.618], [7.312, 9.922, 6.029], [7.314, 10.435, 10.59], [1.628, 7.661, 5.848], [6.64, 5.399, 12.722], [6.245, 2.747, 11.714], [0.986, 2.712, 8.675], [5.941, 8.342, 9.175], [6.418, 5.698, 6.575], [5.719, 9.681, 8.246], [2.829, 10.378, 11.181], [1.312, 8.419, 12.342], [4.353, 1.982, 8.254], [0.433, 1.247, 6.192], [5.031, 0.62, 6.144], [8.786, 10.09, 6.582], [0.502, 3.012, 16.164], [5.346, 8.243, 10.652], [3.836, 8.409, 12.661], [1.553, 7.498, 9.086], [9.752, 8.802, 6.318], [9.444, 0.815, 5.73], [1.853, 4.984, 5.753], [2.468, 4.043, 11.658], [0.081, 5.166, 10.309], [5.389, 8.124, 12.254], [0.821, 0.652, 12.586], [2.577, 2.451, 12.141], [7.158, 0.068, 12.227], [5.115, 2.535, 10.602], [0.121, 3.906, 9.323], [8.699, 10.322, 8.197], [7.562, 8.211, 9.278], [6.687, 5.48, 11.056], [5.808, 3.914, 12.799], [0.38, 6.623, 9.719], [1.42, 1.759, 9.959], [2.088, 3.343, 7.687], [1.026, 4.731, 11.525], [8.376, 9.602, 9.62], [4.367, 3.219, 9.359], [7.611, 3.098, 10.914], [6.246, 1.391, 12.578], [5.295, 6.881, 6.718], [3.718, 9.832, 17.548], [7.748, 0.669, 23.626], [7.42, 9.419, 21.812], [4.928, 5.964, 19.493], [9.862, 2.279, 19.465], [3.32, 2.393, 18.014], [10.189, 0.674, 23.575], [4.892, 9.426, 21.616], [8.879, 7.385, 19.008], [9.99, 9.304, 12.441], [1.058, 4.169, 22.101], [2.497, 4.168, 23.627], [4.938, 7.674, 23.574], [8.894, 5.92, 23.201], [8.859, 0.503, 19.937], [7.748, 4.169, 23.63], [2.171, 2.419, 21.813], [5.454, 4.698, 16.587], [7.438, 7.906, 17.406], [1.175, 6.032, 18.189], [10.049, 5.843, 19.503], [1.182, 9.236, 18.152], [2.498, 0.668, 23.627], [8.719, 7.105, 15.98], [3.577, 0.546, 19.818], [0.694, 1.726, 15.263], [7.42, 2.421, 21.814], [3.643, 5.919, 23.202], [3.644, 9.418, 23.201], [6.308, 4.171, 22.102], [6.028, 3.219, 17.901], [2.261, 4.159, 18.393], [9.982, 9.32, 19.379], [2.17, 9.419, 21.813], [3.499, 4.166, 19.928], [5.963, 8.259, 15.914], [0.244, 9.362, 14.649], [0.766, 4.055, 19.939], [9.691, 3.885, 15.97], [6.029, 4.26, 20.081], [3.873, 5.275, 17.769], [1.84, 4.016, 16.007], [4.866, 2.58, 19.508], [1.057, 0.67, 22.102], [8.894, 2.42, 23.203], [10.189, 4.175, 23.571], [10.143, 2.426, 21.617], [0.694, 2.526, 17.774], [7.749, 7.669, 23.627], [1.058, 7.67, 22.099], [8.893, 9.419, 23.202], [2.498, 7.668, 23.625], [10.142, 9.429, 21.615], [10.142, 5.928, 21.616], [4.821, 9.385, 19.416], [0.829, 0.758, 19.8], [5.336, 2.671, 15.551], [2.222, 5.697, 14.777], [2.17, 5.918, 21.813], [2.334, 0.604, 18.337], [6.308, 7.67, 22.101], [5.956, 7.703, 20.042], [6.307, 0.669, 22.1], [7.456, 4.652, 16.288], [7.421, 5.919, 21.815], [10.189, 7.674, 23.572], [3.535, 7.662, 19.218], [3.643, 2.418, 23.203], [4.893, 2.425, 21.619], [4.938, 4.174, 23.574], [4.939, 0.671, 23.573], [4.892, 5.928, 21.617], [8.345, 1.908, 18.004], [6.378, 9.568, 18.164], [8.742, 9.606, 17.824], [1.198, 0.322, 14.38], [2.979, 0.388, 14.65], [8.912, 4.236, 18.905], [7.884, 5.261, 13.703], [6.151, 0.872, 19.837], [1.882, 7.648, 18.649], [0.232, 6.136, 14.755], [7.576, 0.377, 18.661], [9.922, 7.764, 14.783], [0.748, 7.647, 20.047], [2.817, 7.402, 15.482], [4.178, 9.042, 15.467], [4.162, 4.906, 15.118], [7.815, 3.548, 17.647], [8.816, 5.326, 15.248], [9.087, 7.844, 13.256], [6.207, 6.286, 17.867], [3.913, 2.716, 14.349]]}, "structure_after_r2SCAN": {"cell_angstrom": [10.5, 10.5, 29.0], "elements": "O Si O Si O O O Si Si Si Si O O O O O O O Si O O O O O O O O Si Si O O O Si Si Si Si O O O O O Si O Si Si O O Si O O O Si Si Si O O Si O O O O O O O O O O Si Si O O Si O O O Hf Hf O O O O Hf Hf O O Hf O O O Hf Hf O Hf O O O O O O Hf Hf Hf O Hf Hf O O O O O O O O O Hf Hf Hf O O O O Hf Hf O O O Hf O O Hf O Hf Hf O Hf O O O O Hf O O O O O O O Al O O O O Al O Al Al O O Ce O Al Al O O Ce", "tags": "000111001000100001110011001000101100001100001110000111111100111110111110122111221122221221111121112222111211111111122221222222111121212122122222111111111111111111111", "positions_angstrom": [[5.39, 8.342, 6.004], [2.246, 3.444, 6.088], [2.34, 6.485, 8.072], [2.645, 8.882, 11.515], [9.094, 5.225, 10.828], [6.201, 9.345, 12.846], [1.194, 2.421, 5.37], [0.856, 8.887, 6.586], [7.761, 4.584, 10.244], [4.861, 2.137, 6.702], [2.404, 6.354, 6.443], [0.125, 1.775, 7.695], [9.677, 9.384, 10.491], [1.341, 10.381, 6.149], [5.27, 7.155, 8.32], [6.27, 3.005, 6.714], [5.158, 4.375, 8.563], [3.147, 4.067, 10.097], [1.94, 1.234, 11.398], [5.644, 6.744, 12.949], [3.773, 2.955, 5.795], [7.704, 4.504, 8.598], [8.504, 0.197, 12.937], [3.124, 4.97, 12.841], [3.962, 6.274, 6.074], [1.108, 8.76, 8.184], [2.656, 8.014, 10.146], [6.443, 4.4, 7.567], [5.823, 9.786, 6.618], [7.312, 9.922, 6.029], [7.287, 10.436, 10.584], [1.628, 7.661, 5.848], [6.52, 5.384, 12.746], [6.202, 2.72, 11.665], [0.986, 2.712, 8.675], [5.941, 8.342, 9.175], [6.418, 5.698, 6.575], [5.719, 9.681, 8.246], [2.925, 10.471, 11.176], [1.293, 8.574, 12.231], [4.353, 1.982, 8.254], [0.433, 1.247, 6.192], [5.031, 0.62, 6.144], [8.786, 10.09, 6.582], [0.799, 3.444, 15.812], [5.328, 8.264, 10.635], [3.784, 8.412, 12.613], [1.553, 7.498, 9.086], [9.752, 8.802, 6.318], [9.444, 0.815, 5.73], [1.853, 4.984, 5.753], [2.53, 4.152, 11.607], [0.086, 5.162, 10.318], [5.328, 8.132, 12.216], [0.878, 0.78, 12.543], [2.642, 2.566, 12.12], [7.119, 0.073, 12.208], [5.054, 2.517, 10.581], [0.121, 3.906, 9.323], [8.699, 10.322, 8.197], [7.561, 8.214, 9.293], [6.708, 5.494, 11.096], [5.767, 3.882, 12.737], [0.379, 6.621, 9.717], [1.474, 1.784, 9.941], [2.088, 3.343, 7.687], [1.055, 4.749, 11.522], [8.37, 9.609, 9.625], [4.347, 3.225, 9.334], [7.568, 3.081, 10.88], [6.194, 1.377, 12.544], [5.295, 6.881, 6.718], [4.196, 10.012, 17.369], [8.205, 0.863, 23.355], [7.876, 9.613, 21.542], [5.292, 6.15, 19.184], [10.222, 2.543, 19.232], [3.431, 2.547, 17.738], [10.645, 0.868, 23.304], [5.348, 9.62, 21.346], [9.29, 7.629, 18.865], [10.013, 9.442, 12.474], [1.514, 4.363, 21.831], [2.954, 4.362, 23.357], [5.395, 7.868, 23.304], [9.35, 6.113, 22.931], [9.286, 0.685, 19.73], [8.204, 4.363, 23.359], [2.627, 2.613, 21.543], [5.811, 4.669, 16.349], [7.817, 8.065, 17.311], [1.574, 6.256, 17.911], [10.477, 6.067, 19.278], [1.585, 9.39, 17.855], [2.955, 0.862, 23.357], [9.111, 7.082, 15.948], [3.97, 0.768, 19.572], [1.112, 2.05, 15.093], [7.877, 2.614, 21.544], [4.099, 6.112, 22.932], [4.1, 9.612, 22.931], [6.764, 4.365, 21.832], [6.073, 3.213, 17.728], [2.575, 4.393, 18.068], [10.392, 9.536, 19.128], [2.627, 9.613, 21.542], [3.943, 4.37, 19.612], [6.59, 8.483, 15.694], [0.356, 9.616, 14.632], [1.235, 4.286, 19.697], [10.152, 4.322, 15.21], [6.622, 4.398, 19.672], [4.247, 5.429, 17.445], [2.241, 4.319, 15.724], [5.008, 2.632, 19.3], [1.513, 0.863, 21.831], [9.35, 2.614, 22.932], [10.645, 4.368, 23.301], [10.599, 2.62, 21.347], [0.766, 3.161, 17.446], [8.205, 7.863, 23.356], [1.514, 7.863, 21.829], [9.35, 9.613, 22.931], [2.954, 7.862, 23.355], [10.598, 9.622, 21.345], [10.598, 6.122, 21.346], [5.267, 9.571, 19.19], [1.224, 0.991, 19.449], [5.424, 2.585, 15.41], [2.822, 6.099, 14.598], [2.627, 6.112, 21.542], [2.734, 0.674, 18.064], [6.764, 7.863, 21.831], [6.417, 7.882, 19.724], [6.764, 0.863, 21.83], [7.847, 4.546, 16.512], [7.877, 6.112, 21.545], [10.646, 7.868, 23.302], [3.955, 7.823, 18.969], [4.1, 2.612, 22.933], [5.349, 2.619, 21.348], [5.394, 4.367, 23.304], [5.395, 0.865, 23.303], [5.348, 6.122, 21.347], [8.524, 2.264, 18.085], [6.783, 9.794, 17.921], [9.143, 9.841, 17.603], [1.372, 0.495, 14.313], [3.165, 0.535, 14.526], [9.256, 4.49, 19.042], [7.627, 5.319, 13.895], [6.526, 0.987, 19.657], [2.305, 7.832, 18.375], [1.088, 6.786, 14.757], [7.964, 0.592, 18.49], [10.26, 7.902, 14.789], [1.208, 7.858, 19.789], [3.713, 7.677, 15.402], [4.841, 9.412, 15.319], [4.63, 4.96, 14.83], [7.741, 3.878, 18.225], [8.772, 5.375, 15.273], [9.318, 7.875, 13.32], [6.552, 6.402, 17.59], [3.869, 2.809, 14.363]]}, "run_times": ["melt and quench of 2 cells with the learned potential PET-MAD, 64 runs (165 atoms): 2,062 to 5,563 s each on 4 vCPUs (AMD EPYC, Intel Xeon).", "r²SCAN relaxation, 128 runs (165 atoms): 349 to 7,947 s each on 16 vCPUs (AMD EPYC, Intel Xeon).", "HSE06 single point, 4 runs (165 atoms): 695 to 924 s each on 16 vCPUs (AMD EPYC)."]}